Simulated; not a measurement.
{"formula": "Sr2RhHfO6", "space_group": "C2/m", "property": "magnetic ordering temperature, exchange couplings and magnons", "method": {"name": "r²SCAN linear response, with a classical Monte Carlo", "program": "The DFT code and UppASD 6.0.2"}, "notes": ["These values belong to the calculated collinear order, which may well not be the real one, and another order would have others.", "The spins are turned slightly, with all the electrons free to relax, and the energy is mapped on E = −Σ J e·e over pairs of unit vectors, so a positive J favours parallel spins.", "The Curie–Weiss temperature is much rougher than an ordering temperature, and can have the wrong sign where couplings compete.", "A coupling's neighbours are the number of such pairs that an atom of its first site has, on average.", "The values leave out spin–orbit coupling.", "The remaining notes are on the crystal's structure and ground state.", "Without a U, r²SCAN can turn an insulating oxide or halide with moments into a metal.", "The magnetic orders were compared without spin–orbit coupling, which is strong on Rh, and can change which is lowest.", "r²SCAN can give a metal moments that are too large, or that the real one lacks, and can choose the wrong order."], "caution": "Some of these results are doubtful; see the notes after them.", "structure": {"cell": {"a": 9.782, "b": 5.649, "c": 5.696, "beta": 125.46}, "sites": [["Sr", "4i", 0.2511, 0, 0.7546], ["Rh", "2a", 0, 0, 0], ["Hf", "2d", 0, 0.5, 0.5], ["O", "4i", 0.2453, 0, 0.2998], ["O", "8j", 0.0287, 0.2461, 0.7829]], "relaxed_in": "r²SCAN", "starting_structure": "a calculated one, made by putting other elements into a structure from the Materials Project or the Crystallography Open Database and relaxing it with the learned potential PET-OMat"}, "values": {"curie_temperature_K": 230, "mean_field_temperature_K": 302, "curie_weiss_temperature_K": 302, "model_keeps_the_order": true, "magnon_bandwidth_meV": 221, "spin_wave_stiffness_meV_Å2": 672, "exchange_stiffness_pJ_per_m": 2.1, "mean_spins_with_what_they_induce_μB": {"Rh": 1.0}, "chief_couplings": [{"pair": "Rh–Rh", "distance_Å": 5.65, "neighbours": 10, "J_meV": 7.25}, {"pair": "Rh–Rh", "distance_Å": 5.7, "neighbours": 2, "J_meV": 5.52}, {"pair": "Rh–Rh", "distance_Å": 7.97, "neighbours": 2, "J_meV": 0.84}, {"pair": "Rh–Rh", "distance_Å": 8.02, "neighbours": 4, "J_meV": 1.07}, {"pair": "Rh–Rh", "distance_Å": 9.77, "neighbours": 4, "J_meV": -0.62}, {"pair": "Rh–Rh", "distance_Å": 9.79, "neighbours": 10, "J_meV": -0.57}]}, "ground_state": {"method": "r²SCAN", "program": "dft", "energy_above_hull_meV_per_atom": 0, "magnetic_order": "ferromagnetic"}, "notes_on_the_results": {"notes": ["An oxide or a halide without a gap is often a false metal, whose couplings can be far from the real crystal's.", "In this calculation it is a metal.", "All of one atom's couplings add up to: Rh +78.1 meV. The model fades them out between 12 and 24 Å, and each sum is of the faded ones, though the chief couplings are given whole.", "In the model this order is stable against every small turn, so no spiral, canting or other order lies lower.", "Moments this small change their size as they turn, which the model leaves out, so the temperatures may be wrong by a factor of two or more.", "The magnons are from linear spin-wave theory without anisotropy. The higher magnons would be broadened by the electrons' spin flips. The model holds these small moments at a fixed size, so its magnons may be far off.", "The response is on a k-mesh of 729 points, with a smearing of 0.1 eV.", "A metal's distant couplings converge slowly. In our test on 142 metals of up to 16 atoms, by the force theorem, a k-mesh 1.5 times as fine, with the couplings faded out by 36 Å, changed the mean-field temperature by a median 1%. It changed those stiffnesses and magnon speeds that we would give as values by a median 3%, and one in ten by over 14%, and it reversed the order's stability against small turns in 9 of the metals."]}, "run_times": {"this_property": ["r²SCAN single point (10 atoms, 5×5×5 k-mesh, spin-polarised, light settings): 17 s on 4 vCPUs (AMD EPYC).", "r²SCAN single point with exchange couplings (10 atoms, 9×9×9 k-mesh, spin-polarised): 3.7 min on 8 vCPUs (Intel Xeon).", "UppASD, classical Heisenberg Monte Carlo temperature scan with the model's ground state and spin waves (1 spin and 221 couplings per cell, supercells of some thousands of spins): 2.7 min on 2 vCPUs (Intel Xeon).", "Together these used 36 vCPU-minutes."]}}